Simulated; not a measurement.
{"formula": "Mg3WO6", "space_group": "R-3", "property": "surface energy and band edges", "of": {"face": "(1 1 -2 0)", "terminations": ["O, with 2 Mg at 0.56 Å beneath it as cut", "O, with Mg at 0.17 Å beneath it as cut"]}, "method": {"name": "r²SCAN on a slab, with HSE06 for the band edges that are marked so", "program": "dft", "known_error": "In our tests on ten faces, ionisation energies were on average 0.4 eV off in HSE06 and 0.8 in r²SCAN, and up to 1.1 and 1.7 too low (MgO), and seven faces' affinities 0.3 and 0.4 eV off on average, and up to 0.9 and 1.2; the surface energy is untested."}, "notes": ["The band edges are the crystal's own, and leave out the face's states in the gap, which either side may hold.", "The cut parts a slightly buckled plane of atoms, and a face that ends in the whole plane can have very different values.", "The cut breaks 17.8 Mg–O (2.03 to 2.22 Å) and 2.0 W–O (1.92 Å) bonds per nm², for the two new faces together.", "The slab's two sides differ, so its energy and stress are their means, and any pair of numbers is in the order of the terminations.", "The slab is bare and stoichiometric. A learned potential (PET-OMat) chose its cut and starting positions, from which r²SCAN relaxed it, with its middle held. A reconstruction may have been missed.", "The remaining notes are on the crystal's structure and ground state.", "In a wide-gap oxide of Ti, V, Nb, Ta, Mo or W, the gap in r²SCAN is typically 0 to 15% below the measured edge of absorption, by our tests.", "With spin–orbit coupling a gap in r²SCAN is usually too narrow, so it needn't be nearer the real one than the gap without."], "values": {"mean_surface_energy_J_per_m2": 1.11, "ionisation_energy_eV": [6.57, 7.21], "electron_affinity_eV": [2.81, 3.45], "ionisation_energy_hse06_eV": [7.32, 7.99], "electron_affinity_hse06_eV": [2.49, 3.15], "filled_surface_states_above_valence_top_eV": 0.74, "empty_surface_states_below_conduction_bottom_eV": 0.12, "mean_tensile_surface_stress_averaged_over_directions_N_per_m": 0.4, "outer_atoms_move_out_from_slab_middle_A": [{"O": -0.18}, {"O": -0.04}]}, "structure": {"cell": {"a": 8.619, "c": 10.155}, "sites": [["Mg", "18f", 0.0423, 0.2698, 0.2075], ["W", "3a", 0, 0, 0], ["W", "3b", 0, 0, 0.5], ["O", "18f", 0.0211, 0.1862, 0.8859], ["O", "18f", 0.0248, 0.1979, 0.3974]], "relaxed_in": "r²SCAN", "starting_structure": "a calculated one from the Alexandria database", "slab": {"atoms": 100, "thickness_A": 21.5, "surface_cell": {"a": 6.02, "b": 8.4, "gamma": 92.1}}}, "ground_state": {"method": "r²SCAN", "program": "dft", "energy_above_hull_meV_per_atom": 33, "magnetic_order": "none"}, "notes_on_the_results": {"notes": ["The values leave out spin–orbit coupling, which takes the crystal's gap from 3.76 to 3.66 eV, and can move both band edges.", "Another cut of this face gives 1.24 J/m²."]}, "run_times": {"this_property": ["The learned potential PET-OMat, first guess at the structure, which DFT may not use (20 atoms): 17 s on 4 vCPUs (AMD EPYC).", "The learned potential PET-OMat, screening and relaxations of candidate slabs, 4 runs: from 3.1 min (at most 128 atoms, 1 face) to 9.1 min (at most 128 atoms, 13 faces) on 16 vCPUs, summing to 19 min.", "r²SCAN relaxation in a fixed cell, 8 runs (cell with vacuum): from 17 s (60 atoms, 6 k-points, 6 steps) to 91 s (180 atoms, 3 k-points, 7 steps) on 16 vCPUs (AMD EPYC), summing to 6.0 min.", "r²SCAN single point, 13 runs (cell with vacuum): from 10 s (60 atoms, 4 k-points) to 1.8 min (180 atoms, 8 k-points) on 16 vCPUs (AMD EPYC), summing to 8.3 min.", "r²SCAN single point, 3 runs (20 atoms): from 15 s to 22 s (both of those: 72 k-points) on 4 vCPUs (AMD EPYC), summing to 56 s.", "r²SCAN single point with band energies, 4 runs (cell with vacuum): from 65 s (100 atoms, 12 k-points, bands at 20 k-points) to 4.5 min (180 atoms, 8 k-points, bands at 11 k-points) on 16 vCPUs (AMD EPYC), summing to 9.4 min.", "r²SCAN single point with band energies, 2 runs (20 atoms, bands at 1 k-point): 6 s (3×3×3 k-mesh) and 6 s (32 k-points) on 4 vCPUs (AMD EPYC).", "HSE06 single point with band energies (20 atoms, 3×3×3 k-mesh, bands at 5 k-points): 20 s on 16 vCPUs (AMD EPYC).", "HSE06 single point, 4 runs (cell with vacuum): from 52 s (60 atoms, 4 k-points) to 2.2 min (120 atoms, 2 k-points) on 16 vCPUs (AMD EPYC), summing to 4.9 min.", "Together these used 13 vCPU-hours.", "These runs were for 4 cuts of its faces together."]}}